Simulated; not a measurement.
{"series": "Ions by the loss of Cp from AlCpClₙ, in the gas", "what_changes": "the number of Cl ligands, n", "about": "These values are gathered from the members' own records, and the series may have further members that aren't given here. A pair of members is compared in the methods that have both. The methods disagree on it if two put it in opposite orders, each by more than any stated margin, and it's otherwise too close to tell if one is within that margin. Signs are counted likewise. A percentage is null where the mean size is within the margin. Agreement between methods doesn't show that they're right.", "quantities": [{"quantity": "the threshold at 0 K of dissociative attachment, with the electron on what is lost, in eV", "methods_and_checks": ["A threshold is the least energy that an electron has to bring for the parts at rest, with no barrier or resonance calculated, and a negative one means that the step gives out energy. Single points in PySCF, in a triple-zeta basis with diffuse functions (quadruple zeta for CCSD(T)), on ωB97X-D3(BJ) structures, with a shared spin–orbit shift and, unless the value is vertical, zero-point energy. A member may never have been made. Each ion has the lowest form that any start reached. Other isomers weren't searched for, and may lie lower. Thresholds of attachment aren't checked against measurements."], "members": [{"member": "e⁻ + AlCp → Al + Cp⁻", "ωB97M-V": 2.32, "PBE0-D3(BJ)": 2.24, "r²SCAN-D4": 2.21, "B2GP-PLYP-D3(BJ)": 2.17, "CCSD(T)": 2.2}, {"member": "e⁻ + AlCpCl → AlCl + Cp⁻", "ωB97M-V": -0.33, "PBE0-D3(BJ)": 0.01, "r²SCAN-D4": 0.14, "B2GP-PLYP-D3(BJ)": -0.24, "CCSD(T)": -0.27}, {"member": "e⁻ + AlCpCl2 → AlCl2 + Cp⁻", "ωB97M-V": 1.74, "PBE0-D3(BJ)": 1.63, "r²SCAN-D4": 1.55, "B2GP-PLYP-D3(BJ)": 1.57, "CCSD(T)": 1.62}], "agreement": {"margin": 0.05, "all methods": {"on_each_member's_sign": {"agree": 2, "disagree": 1}, "on_each_pair's_order": {"agree": 3, "disagree": 0}}, "PBE0-D3(BJ) against ωB97M-V": {"on_each_member's_sign": {"agree": 2, "disagree": 0, "too_close_to_tell": 1}, "on_each_pair's_order": {"agree": 3, "disagree": 0}, "mean_difference": 0.05, "mean_absolute_difference_as_percent_of_the_mean_size": 12.1, "mean_absolute_difference_in_changes_between_members_as_percent_of_their_mean_size": 17.0}, "r²SCAN-D4 against ωB97M-V": {"on_each_member's_sign": {"agree": 2, "disagree": 1}, "on_each_pair's_order": {"agree": 3, "disagree": 0}, "mean_difference": 0.0567, "mean_absolute_difference_as_percent_of_the_mean_size": 17.5, "mean_absolute_difference_in_changes_between_members_as_percent_of_their_mean_size": 24.9}, "B2GP-PLYP-D3(BJ) against ωB97M-V": {"on_each_member's_sign": {"agree": 3, "disagree": 0}, "on_each_pair's_order": {"agree": 3, "disagree": 0}, "mean_difference": -0.0767, "mean_absolute_difference_as_percent_of_the_mean_size": 9.3, "mean_absolute_difference_in_changes_between_members_as_percent_of_their_mean_size": 9.8}, "CCSD(T) against ωB97M-V": {"on_each_member's_sign": {"agree": 3, "disagree": 0}, "on_each_pair's_order": {"agree": 3, "disagree": 0}, "mean_difference": -0.06, "mean_absolute_difference_as_percent_of_the_mean_size": 6.8, "mean_absolute_difference_in_changes_between_members_as_percent_of_their_mean_size": 6.8}}}, {"quantity": "the threshold at 0 K of dissociative ionisation, in eV", "methods_and_checks": ["A threshold is the least energy that an electron has to bring for the parts at rest, with no barrier or resonance calculated, and a negative one means that the step gives out energy. Single points in PySCF, in a triple-zeta basis with diffuse functions (quadruple zeta for CCSD(T)), on ωB97X-D3(BJ) structures, with a shared spin–orbit shift and, unless the value is vertical, zero-point energy. A member may never have been made. Each ion has the lowest form that any start reached. Other isomers weren't searched for, and may lie lower. The check that follows covers only the members that are marked as within it. On 16 measured thresholds of dissociative ionisation (of halomethanes, three hydrides and three carbonyls), ωB97M-V is off by a mean of 0.25 eV (2.1%), which passes the limit of 3% that was set beforehand, as do its trends."], "members": [{"member": "e⁻ + AlCp → Al⁺ + Cp + 2 e⁻", "ωB97M-V": 9.76, "PBE0-D3(BJ)": 10.06, "r²SCAN-D4": 10.06, "B2GP-PLYP-D3(BJ)": 9.89, "CCSD(T)": 9.98}, {"member": "e⁻ + AlCpCl → AlCl⁺ + Cp + 2 e⁻", "ωB97M-V": 10.74, "PBE0-D3(BJ)": 10.88, "r²SCAN-D4": 10.8, "B2GP-PLYP-D3(BJ)": 10.73, "CCSD(T)": 10.79}, {"member": "e⁻ + AlCpCl2 → AlCl2⁺ + Cp + 2 e⁻", "ωB97M-V": 11.25, "PBE0-D3(BJ)": 11.3, "r²SCAN-D4": 11.2, "B2GP-PLYP-D3(BJ)": 11.22, "CCSD(T)": 11.25}], "agreement": {"margin": 0.05, "all methods": {"on_each_member's_sign": {"agree": 3, "disagree": 0}, "on_each_pair's_order": {"agree": 3, "disagree": 0}}, "PBE0-D3(BJ) against ωB97M-V": {"on_each_member's_sign": {"agree": 3, "disagree": 0}, "on_each_pair's_order": {"agree": 3, "disagree": 0}, "mean_difference": 0.163, "mean_absolute_difference_as_percent_of_the_mean_size": 1.5, "mean_absolute_difference_in_changes_between_members_as_percent_of_their_mean_size": 16.8}, "r²SCAN-D4 against ωB97M-V": {"on_each_member's_sign": {"agree": 3, "disagree": 0}, "on_each_pair's_order": {"agree": 3, "disagree": 0}, "mean_difference": 0.103, "mean_absolute_difference_as_percent_of_the_mean_size": 1.3, "mean_absolute_difference_in_changes_between_members_as_percent_of_their_mean_size": 23.5}, "B2GP-PLYP-D3(BJ) against ωB97M-V": {"on_each_member's_sign": {"agree": 3, "disagree": 0}, "on_each_pair's_order": {"agree": 3, "disagree": 0}, "mean_difference": 0.03, "mean_absolute_difference_as_percent_of_the_mean_size": 0.5, "mean_absolute_difference_in_changes_between_members_as_percent_of_their_mean_size": 10.7}, "CCSD(T) against ωB97M-V": {"on_each_member's_sign": {"agree": 3, "disagree": 0}, "on_each_pair's_order": {"agree": 3, "disagree": 0}, "mean_difference": 0.09, "mean_absolute_difference_as_percent_of_the_mean_size": 0.9, "mean_absolute_difference_in_changes_between_members_as_percent_of_their_mean_size": 14.8}}}, {"quantity": "the threshold at 0 K of dissociative attachment, with the electron on what remains, in eV", "methods_and_checks": ["A threshold is the least energy that an electron has to bring for the parts at rest, with no barrier or resonance calculated, and a negative one means that the step gives out energy. Single points in PySCF, in a triple-zeta basis with diffuse functions (quadruple zeta for CCSD(T)), on ωB97X-D3(BJ) structures, with a shared spin–orbit shift and, unless the value is vertical, zero-point energy. A member may never have been made. Each ion has the lowest form that any start reached. Other isomers weren't searched for, and may lie lower. Thresholds of attachment aren't checked against measurements."], "members": [{"member": "e⁻ + AlCp → Al⁻ + Cp", "ωB97M-V": 3.78, "PBE0-D3(BJ)": 3.47, "r²SCAN-D4": 3.31, "B2GP-PLYP-D3(BJ)": 3.71, "CCSD(T)": 3.58}, {"member": "e⁻ + AlCpCl → AlCl⁻ + Cp", "ωB97M-V": 1.44, "PBE0-D3(BJ)": 1.47, "r²SCAN-D4": 1.5, "B2GP-PLYP-D3(BJ)": 1.5, "CCSD(T)": 1.4}, {"member": "e⁻ + AlCpCl2 → AlCl2⁻ + Cp", "ωB97M-V": 1.09, "PBE0-D3(BJ)": 1.14, "r²SCAN-D4": 1.15, "B2GP-PLYP-D3(BJ)": 1.16, "CCSD(T)": 1.08}], "agreement": {"margin": 0.05, "all methods": {"on_each_member's_sign": {"agree": 3, "disagree": 0}, "on_each_pair's_order": {"agree": 3, "disagree": 0}}, "PBE0-D3(BJ) against ωB97M-V": {"on_each_member's_sign": {"agree": 3, "disagree": 0}, "on_each_pair's_order": {"agree": 3, "disagree": 0}, "mean_difference": -0.0767, "mean_absolute_difference_as_percent_of_the_mean_size": 6.2, "mean_absolute_difference_in_changes_between_members_as_percent_of_their_mean_size": 13.4}, "r²SCAN-D4 against ωB97M-V": {"on_each_member's_sign": {"agree": 3, "disagree": 0}, "on_each_pair's_order": {"agree": 3, "disagree": 0}, "mean_difference": -0.117, "mean_absolute_difference_as_percent_of_the_mean_size": 9.4, "mean_absolute_difference_in_changes_between_members_as_percent_of_their_mean_size": 19.7}, "B2GP-PLYP-D3(BJ) against ωB97M-V": {"on_each_member's_sign": {"agree": 3, "disagree": 0}, "on_each_pair's_order": {"agree": 3, "disagree": 0}, "mean_difference": 0.02, "mean_absolute_difference_as_percent_of_the_mean_size": 3.2, "mean_absolute_difference_in_changes_between_members_as_percent_of_their_mean_size": 5.2}, "CCSD(T) against ωB97M-V": {"on_each_member's_sign": {"agree": 3, "disagree": 0}, "on_each_pair's_order": {"agree": 3, "disagree": 0}, "mean_difference": -0.0833, "mean_absolute_difference_as_percent_of_the_mean_size": 4.0, "mean_absolute_difference_in_changes_between_members_as_percent_of_their_mean_size": 7.1}}}]}